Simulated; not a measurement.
{"formula": "Na2Ca2F7", "space_group": "P-4m2", "property": "Bader charges", "method": {"name": "r²SCAN, with Bader's analysis of the density", "program": "our DFT code", "known_error": "In our tests on over 100 crystals, our DFT code's and VASP's mean charges of an element differed by 0.01 e in the median, and by about 0.3 e at most, in perchlorates, where our DFT code's match a calculation with all the electrons."}, "notes": ["Sites are numbered by element in the order of the structure's list, and are given only where an element's atoms differ by 0.05 e or more.", "A Bader charge is not an oxidation state: in a salt it's usually smaller, and in an alloy it also counts how the atoms share the space.", "Our own script averages the atoms' charges, and gives any maximum of the density on a bond between two like atoms of a non-metal or metalloid to those atoms.", "The remaining notes are on the crystal's structure and ground state.", "Where the moments lie on non-metals, the gap in r²SCAN can be far narrower than a hybrid functional's.", "r²SCAN can choose the wrong magnetic order, or give one to a crystal that really has none."], "caution": "The crystal's structure or ground state is in some doubt; see the notes after the results.", "structure": {"cell": {"a": 3.955, "c": 9.609}, "sites": [["Na", "2g", 0, 0.5, 0.3757], ["Ca", "2g", 0, 0.5, 0.8599], ["F", "1a", 0, 0, 0], ["F", "1b", 0.5, 0.5, 0], ["F", "1c", 0.5, 0.5, 0.5], ["F", "2e", 0, 0, 0.2782], ["F", "2f", 0.5, 0.5, 0.2692]], "relaxed_in": "r²SCAN", "starting_structure": "a calculated one from the Alexandria database"}, "values": {"mean_charges_e": {"Na": 0.9, "Ca": 1.7, "F": -0.74}, "charges_of_unlike_sites_e": {"F1": -0.85, "F2": -0.82, "F3": -0.47, "F4": -0.87, "F5": -0.67}, "mean_basin_volumes_Å3": {"Na": 8.3, "Ca": 11.6, "F": 15.6}}, "ground_state": {"method": "r²SCAN", "program": "our DFT code", "energy_above_hull_meV_per_atom": 62, "magnetic_order": "ferromagnetic", "kind_of_order_is_decided_in_this_method": false}, "notes_on_the_results": {"notes": ["The remaining notes are on the crystal's structure and ground state.", "The magnetic order is undecided, since the lowest states are too close to rank with confidence.", "The gap depends on the order: in r²SCAN and on the same k-points, another state, with opposed spins and no net moment, has a gap that is 0.06 eV wider."]}, "run_times": {"this_property": ["Our DFT code, r²SCAN single point with Bader charges (11 atoms, 256 k-points, spin-polarised): 53 s on 4 vCPUs (Intel Xeon)."]}}